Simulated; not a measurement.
{"formula": "ZnBeSe2", "space_group": "I-42d", "property": "point defect", "of": {"defect": "Li on Zn's site"}, "method": {"name": "DD-RSH-CAM supercell at one k-point, with the atoms held where r²SCAN left them after a search in PBEsol, and corrected for its size", "program": "VASP 6.6.1, with our DFT code for the band gap and the permittivities, and pydefect 0.10.1 for the correction", "known_error": "Four deep acceptors' levels were 0.4 to 1.2 eV deeper than measured."}, "notes": ["Charges from +1 to −1 were calculated, in a supercell of 48 atoms whose images lie 10.1 Å apart. There, at one mean-value k-point, away from Γ, VASP relaxed eight defect structures with PBEsol, and then, with r²SCAN, the best at each charge that the defect held. A relaxation stops, often at its first step in the second functional, once it is predicted to gain under 4 meV more in the first or 8 meV in the second, and that gain is counted. One that runs out of steps may have up to 50 meV left. The size correction (after Kumagai and Oba) uses a static permittivity of 8.6 to 8.7 by axis.", "The remaining notes are on the crystal's structure and ground state.", "The gap in r²SCAN is typically 20 to 30% too narrow, by our tests."], "caution": "Some of these results are doubtful; see the notes after them.", "structure": {"cell": {"a": 5.434, "c": 10.711}, "sites": [["Zn", "4a", 0, 0, 0], ["Be", "4b", 0, 0, 0.5], ["Se", "8d", 0.2815, 0.25, 0.125]], "relaxed_in": "r²SCAN", "starting_structure": "a calculated one, made by putting other elements into a structure from the Materials Project or the Crystallography Open Database and relaxing it with the learned potential PET-OMat"}, "values": {"stable_charges": null, "transition_levels": null}, "ground_state": {"method": "r²SCAN", "program": "our DFT code", "energy_above_hull_meV_per_atom": 10, "magnetic_order": "none"}, "notes_on_the_results": {"notes": ["VASP then ran DD-RSH-CAM on two of the defect's structures and on the perfect cell, with the atoms held. Those are the states that were stable in r²SCAN or might become so, and the hybrid hasn't tested any other charge. The valence-band top is the perfect cell's highest level, moved by r²SCAN's step from its k-point to the true top, and the gap of 4.0 eV is DD-RSH-CAM's by our DFT code. DD-RSH-CAM's share of exact exchange falls from 100% at short range to 17% at long range, which is the inverse of the crystal's electronic permittivity, and is half way between at 0.4 Å.", "Its levels in DD-RSH-CAM aren't settled, since at a charge of 0 a carrier has a wide orbital, which in so small a cell gains up to 0.3 eV too much by exchange with itself.", "Counting from the valence-band top, the study from r²SCAN's energies, in HSE06's gap of 3.6 eV, has (0/−1) at 0.29 eV. That puts (0/−1) 3.31 eV below HSE06's conduction-band bottom. That study's energy at a charge of 0 isn't plain r²SCAN's, whose self-interaction tends to spread a carrier. The trapped hole's energy is taken from its orbital, as calculated in the same structure without that carrier.", "These further numbers aren't settled. By DD-RSH-CAM's own states, at 0 and −1, (0/−1) lies 0.28 eV above the valence-band top. The energy of so spread a hole depends on the cell. At its one k-point, the perfect crystal's highest filled level lies 0.16 eV below the valence-band top, and the hole gains up to 0.31 eV by exchange with itself."]}, "run_times": {"this_property": ["Our DFT code, r²SCAN DFPT permittivity and Born charges with their ground state (8 atoms, 75 k-points, further k-points of its own for the field's response): 22 s on 4 vCPUs (AMD EPYC).", "Our DFT code, RPA@r²SCAN dielectric matrix at one q-point with its ground state (8 atoms, 4 k-points, 660 empty bands, 150 eV screening cutoff): 8 s on 16 vCPUs (AMD EPYC).", "Our DFT code, DD-RSH-CAM single point (8 atoms, 32 k-points): 19 s on 16 vCPUs (AMD EPYC).", "Our DFT code, DD-RSH-CAM's screened stand-in single point with band energies (8 atoms, 32 k-points, bands at 1 k-point): 32 s on 16 vCPUs (AMD EPYC).", "Our DFT code, r²SCAN single point (8 atoms, 75 k-points): 7 s on 4 vCPUs (AMD EPYC).", "Our DFT code, HSE06 single point with band energies (8 atoms, 32 k-points, bands at 1 k-point): 26 s on 16 vCPUs (AMD EPYC).", "Our DFT code, r²SCAN single point with band energies (8 atoms, 147 k-points, bands at 4 k-points): 8 s on 4 vCPUs (AMD EPYC).", "Our DFT code, r²SCAN DFPT Γ-point phonons, permittivity and Born charges with their ground state (8 atoms, 75 k-points, further k-points of its own for the field's response): 17 s on 16 vCPUs (AMD EPYC).", "pydefect, finite-size charge corrections, 11 runs: 2 to 3 s each on 4 vCPUs (AMD EPYC), summing to 26 s.", "Its runs, timed or not, include those on the perfect crystal, and the semilocal search for the defect's structures."]}}